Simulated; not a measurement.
{"series": "A metal's adatom takes a ligand from the terrace and desorbs (the metal and its face: Al on RuAl(110); the element that it takes: Br; the atoms of that element that it already has: 1; its other ligands, which are O atoms: 0)", "what_changes": "the atoms of that element on the cell's terrace", "about": "These values are gathered from the members' own records, and the series may have further members that aren't given here. A pair of members is compared in the methods that have both. The methods disagree on it if two put it in opposite orders, each by more than any stated margin, and it's otherwise too close to tell if one is within that margin. Signs are counted likewise. A percentage is null where the mean size is within the margin. Agreement between methods doesn't show that they're right.", "quantities": [{"quantity": "the reaction energy of the ligand's uptake, to the lowest adsorbed product found, in eV", "methods_and_checks": ["Plane-wave PAW DFT on slabs in the DFT code, with no zero-point terms. A learned potential proposed the structures, r²SCAN+rVV10 converged them, and any other method is a single point on those. This sort of step hasn't been checked against measurements. In a related check of 14 measured bonds of H, O, Cl and I atoms to metals, r²SCAN+rVV10 overbound by a mean 12% (28% in the four with a halogen), where RPBE erred by 5%. RPBE has no dispersion term, so can put a state that dispersion binds, as it does a large adsorbed molecule, far too high. The methods' agreement is therefore also counted without it."], "members": [{"member": "1", "note": "Its own record lists a doubt.", "r²SCAN+rVV10": 0.41, "rev-vdW-DF2": 0.44, "RPBE": 0.32}, {"member": "4", "note": "Its own record lists a doubt.", "r²SCAN+rVV10": 0.45, "rev-vdW-DF2": 0.33, "RPBE": 0.22}], "agreement": {"margin": 0.03, "all methods but RPBE": {"on_each_member's_sign": {"agree": 2, "disagree": 0}, "on_each_pair's_order": {"agree": 0, "disagree": 1}}, "all methods": {"on_each_member's_sign": {"agree": 2, "disagree": 0}, "on_each_pair's_order": {"agree": 0, "disagree": 1}}, "rev-vdW-DF2 against r²SCAN+rVV10": {"on_each_member's_sign": {"agree": 2, "disagree": 0}, "on_each_pair's_order": {"agree": 0, "disagree": 1}, "mean_difference": -0.045, "mean_absolute_difference_as_percent_of_the_mean_size": 17.4, "mean_absolute_difference_in_changes_between_members_as_percent_of_their_mean_size": 375.0}, "RPBE against r²SCAN+rVV10": {"on_each_member's_sign": {"agree": 2, "disagree": 0}, "on_each_pair's_order": {"agree": 0, "disagree": 1}, "mean_difference": -0.16, "mean_absolute_difference_as_percent_of_the_mean_size": 37.2, "mean_absolute_difference_in_changes_between_members_as_percent_of_their_mean_size": 350.0}}}, {"quantity": "the desorption energy of the lowest adsorbed product found, in eV", "methods_and_checks": ["Plane-wave PAW DFT on slabs in the DFT code, with no zero-point terms. A learned potential proposed the structures, r²SCAN+rVV10 converged them, and any other method is a single point on those. This sort of step hasn't been checked against measurements. In a related check of 14 measured bonds of H, O, Cl and I atoms to metals, r²SCAN+rVV10 overbound by a mean 12% (28% in the four with a halogen), where RPBE erred by 5%. RPBE has no dispersion term, so can put a state that dispersion binds, as it does a large adsorbed molecule, far too high. The methods' agreement is therefore also counted without it."], "members": [{"member": "1", "note": "Its own record lists a doubt.", "r²SCAN+rVV10": 3.83, "rev-vdW-DF2": 3.53, "RPBE": 2.72}, {"member": "4", "note": "Its own record lists a doubt.", "r²SCAN+rVV10": 3.94, "rev-vdW-DF2": 3.61, "RPBE": 2.65}], "agreement": {"margin": 0.03, "all methods but RPBE": {"on_each_member's_sign": {"agree": 2, "disagree": 0}, "on_each_pair's_order": {"agree": 1, "disagree": 0}}, "all methods": {"on_each_member's_sign": {"agree": 2, "disagree": 0}, "on_each_pair's_order": {"agree": 0, "disagree": 1}}, "rev-vdW-DF2 against r²SCAN+rVV10": {"on_each_member's_sign": {"agree": 2, "disagree": 0}, "on_each_pair's_order": {"agree": 1, "disagree": 0}, "mean_difference": -0.315, "mean_absolute_difference_as_percent_of_the_mean_size": 8.1, "mean_absolute_difference_in_changes_between_members_as_percent_of_their_mean_size": 27.3}, "RPBE against r²SCAN+rVV10": {"on_each_member's_sign": {"agree": 2, "disagree": 0}, "on_each_pair's_order": {"agree": 0, "disagree": 1}, "mean_difference": -1.2, "mean_absolute_difference_as_percent_of_the_mean_size": 30.9, "mean_absolute_difference_in_changes_between_members_as_percent_of_their_mean_size": 163.6}}}, {"quantity": "the reaction energy, to the product in the gas, in eV", "methods_and_checks": ["Plane-wave PAW DFT on slabs in the DFT code, with no zero-point terms. A learned potential proposed the structures, r²SCAN+rVV10 converged them, and any other method is a single point on those. This sort of step hasn't been checked against measurements. In a related check of 14 measured bonds of H, O, Cl and I atoms to metals, r²SCAN+rVV10 overbound by a mean 12% (28% in the four with a halogen), where RPBE erred by 5%. RPBE has no dispersion term, so can put a state that dispersion binds, as it does a large adsorbed molecule, far too high. The methods' agreement is therefore also counted without it."], "members": [{"member": "1", "note": "Its own record lists a doubt.", "r²SCAN+rVV10": 4.24, "rev-vdW-DF2": 3.97, "RPBE": 3.04}, {"member": "4", "note": "Its own record lists a doubt.", "r²SCAN+rVV10": 4.39, "rev-vdW-DF2": 3.94, "RPBE": 2.87}], "agreement": {"margin": 0.03, "all methods but RPBE": {"on_each_member's_sign": {"agree": 2, "disagree": 0}, "on_each_pair's_order": {"agree": 0, "disagree": 0, "too_close_to_tell": 1}}, "all methods": {"on_each_member's_sign": {"agree": 2, "disagree": 0}, "on_each_pair's_order": {"agree": 0, "disagree": 1}}, "rev-vdW-DF2 against r²SCAN+rVV10": {"on_each_member's_sign": {"agree": 2, "disagree": 0}, "on_each_pair's_order": {"agree": 0, "disagree": 0, "too_close_to_tell": 1}, "mean_difference": -0.36, "mean_absolute_difference_as_percent_of_the_mean_size": 8.3, "mean_absolute_difference_in_changes_between_members_as_percent_of_their_mean_size": 120.0}, "RPBE against r²SCAN+rVV10": {"on_each_member's_sign": {"agree": 2, "disagree": 0}, "on_each_pair's_order": {"agree": 0, "disagree": 1}, "mean_difference": -1.36, "mean_absolute_difference_as_percent_of_the_mean_size": 31.5, "mean_absolute_difference_in_changes_between_members_as_percent_of_their_mean_size": 213.3}}}]}